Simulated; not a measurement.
{"property": "capture of carriers at a defect's level", "host": "wurtzite AlN", "formula": "AlN", "space_group": "P6_3mc", "defect": "B on a site of Al next to Sc on a site of Al", "symbol": "B_Al–Sc_Al", "level": "(+1/0)", "series": ["Capture at the levels of B_Al–Sc_Al in wurtzite AlN", "Capture at the (+1/0) level of B_Al in wurtzite AlN, alone and with a neighbouring defect", "Capture at the (+1/0) level of Sc_Al in wurtzite AlN, alone and with a neighbouring defect"], "method": "Every value is calculated by DFT, and not measured, in our plane-wave PAW DFT code. Each is under its method's name: the screened hybrid HSE06; DD-r²SCAN, which is r²SCAN with a share of 1/ε∞ = 0.236 of unscreened exact exchange; the middle-range hybrid HISS; or plain r²SCAN, whose gap is too narrow. The cell has 160 sites, on r²SCAN's lattice, with one mean-value k-point and smooth cutoffs centred on 480 eV (HSE06 and HISS) and 510 eV (DD-r²SCAN and r²SCAN). Each charge's start came from a search of many sites, shapes and spins in r²SCAN and HSE06, on an earlier build. HSE06 relaxed those starts. To find two states that a downhill path joins, one charge's structure is then given the other charge and relaxed. Each method relaxed both states at those spins, and followed each along the line through the minima, with closed shells kept unpolarised. Lower electronic states were searched for at both minima's structures, and not at the other points. The points take a looser SCF tolerance than the default, which moved a test's energy by under 0.2 meV. Where the carrier leaves its orbital on the defect, the difference of the two curves is extended as a straight line. Levels have Kumagai and Oba's correction (Phys. Rev. B 89, 195205), and count from that method's own band edges. The ions beyond the cell are added, as a second vibration that a point charge displaces, to the relaxation energies, Huang–Rhys factors, light, barriers and cross-sections. Cross-sections follow Alkauskas, Yan and Van de Walle (Phys. Rev. B 90, 075202), on each method's anharmonic curves. All take HSE06's electron–phonon coupling with the bands within 26 meV of the edge, uncorrected for the cell's charge, and a point charge's Sommerfeld factor at HSE06's harmonic mean mass. That analysis is by our own code. There is no spin–orbit coupling, dispersion term, vibrational entropy or narrowing of the gap by vibrations.", "lab_check": {"result": "This kind missed most of the marks that were set before it was compared with measurements. Only its levels passed. The figures are HSE06's, mostly for Si, Ge and GaN, and no gate oxide or silicon nitride was checked.", "levels": "Passed in HSE06 and DD-r²SCAN, and missed in the other two. 55 of 57 were found, and missed by 0.13 eV on average (10% of the gap), and by up to 0.67. DD-r²SCAN's missed by 0.13, HISS's by 0.18 and r²SCAN's by 0.28. Differences within a host missed by 0.14 eV, which is 90% of their mean size, though those over 0.2 eV had the right sign in 93% of pairs. The only three in oxides (Ga₂O₃ and ZnO) were all about 0.4 eV too shallow (34 to 71% of their depth). HSE06's gaps of GaN and AlN are 8% too narrow, and the other hybrids' 5 to 16% too wide. Oxides' gaps may be further off.", "relaxation_energies": "Missed. 20 were too large by 0.17 eV on average (53% of the measured mean), as an offset and not a factor, and the other hybrids' were larger still. In GaN about 0.07 eV of that comes from how the measured ones are defined. Changes within a host were good to 28%, and those over 0.1 eV had the right sign in 96% of pairs. Ten phonon energies were 37% too low, largely as they leave out the ions beyond the cell.", "light": "Missed. All 16 energies were too low, by 0.45 eV on average (17%; DD-r²SCAN's missed by 12% and HISS's by 11%) and by up to 1.3 in ZnO, though changes over 0.2 eV within a host all had the right sign. Ten widths in GaN were within 11% on average, but their order was unreliable.", "cross_sections": "Missed badly. 30 of 44 got a value. The 16 that release under three times their relaxation energy were off by a median factor of 10, and by up to 10⁵. The other 14 were off by a median factor of about 6,000, and by up to 10¹⁰ or more, nearly all too low, as were all 7 at attractive centres.", "barriers": "Missed. The cross-sections' own had a value for only 11, which missed by 0.02 eV on average, or as much as their size. Of the 16 classical barriers on the curves, 8 were under 0.1 eV, and the rest were 0.12 to 2.3 eV. So a high barrier or a small cross-section here doesn't show that the real capture is slow."}, "known_error": "A random sample, of 69 levels of 25 defects, was repeated in HSE06 in a cell about twice as large, at one k-point. In gaps over 2 eV the levels moved by 0.3% of the gap on average, the relaxation energies by 1.5% of their mean and the barriers by 5% of theirs. In narrower gaps those were 1.3%, 7% and 27%, the last mostly in a few cases. Cross-sections typically moved under twofold, but at worst by over 10⁵ (in Ge). By the later, fuller set of those repeats, about one in nine distances between the minima, and one in seven Huang–Rhys factors, moved by 10% or more. Searching 26 crossings in all coordinates changed their barriers by about 20% of their mean, and lowered 5 by over 0.1 eV. In a small cell, VASP's HSE06 repeated 172 sums of the two relaxation energies to 0.3% of their mean in the wider gaps, and to 0.5% in the narrower. In one more it ended in another electronic state, and was 55% higher. A barrier that rests on an extended curve is rough. Searching 61 defects again, with three times the random moves, found a lower state at 7 of their 183 stable charges (4%).", "definitions": "Q is the mass-weighted distance along the straight line from the higher charge's minimum (x = 0) to the lower's (x = 1). A charge's relaxation energy is its energy at the other's structure above its own minimum. Its phonon energy is from the cell's curvature along Q about that minimum, and its Huang–Rhys factor counts the phonons in its relaxation. A barrier on the curves is the least classical energy at which the two states meet, with the carrier at its band's edge. Tunnelling or a crossing off the line can make a real activation energy far lower, and a repulsive centre's field adds to it. Marcus's is (released − λ)²/4λ, for the mean relaxation energy λ, where the two are within twofold. A capture is inverted if it releases more than the final charge's relaxation energy. Light's energies are vertical ones, between the level and that band's edge. They're given where they lie in the gap and both charges keep the carrier on the defect, and don't show that it glows. A width is at half height, for a Gaussian. It takes one vibration along the line for all those in the cell, and so is narrower than they would give wherever soft and stiff ones both take part. A cross-section is for direct capture by many phonons alone, into one final structure, and is the coefficient over √(3kT/m), with the density-of-states mass. It leaves out capture through excited or hydrogen-like states, other vibrations, Auger capture and light, so a real one can be far larger. The carrier is taken to be in its band, though many oxides trap holes by themselves. A host's atom between the sites, with an empty site beside it, has sometimes just swung aside by about 1 Å, with its bonds whole. A small v is a vacancy.", "notes_with_values_in_HSE06_unless_they_name_another_method": ["Some of these results are doubtful; see the notes after them."], "band_gap_eV": {"HSE06": 5.59, "DD-r²SCAN": 6.65, "HISS": 6.62, "r²SCAN": 4.91}, "level_above_valence_band_eV": {"HSE06": 0.84, "DD-r²SCAN": 1.5, "HISS": 1.46, "r²SCAN": 0.36}, "distance_between_the_minima_u½Å": {"HSE06": 3.09, "DD-r²SCAN": 3.03, "HISS": 3.11, "r²SCAN": 2.92}, "longest_move_of_an_atom_Å": {"HSE06": 0.51, "DD-r²SCAN": 0.5, "HISS": 0.52, "r²SCAN": 0.49}, "part_of_each_relaxation_energy_from_ions_beyond_the_cell_eV": 0.2, "states": [{"charge": 1, "net_spin_μB": 1, "structure_in_HSE06": "One Sc lies on a 4-fold site of Al, with 4 N at 2.03 to 2.12 Å. One B lies 0.60 Å from a 4-fold site of Al, with 3 N at 1.48 to 1.53 Å. Those two atoms are 3.18 Å apart.", "relaxation_is_a_rough_one_from_an_extended_curve_in": "HSE06 and r²SCAN", "relaxation_energy_eV": {"HSE06": 1.77, "DD-r²SCAN": 1.69, "HISS": 1.88, "r²SCAN": 1.3}, "phonon_energy_meV": {"HSE06": 48, "DD-r²SCAN": 50, "HISS": 51, "r²SCAN": 47}, "Huang_Rhys_factor": {"HSE06": 35.0, "DD-r²SCAN": 32.0, "HISS": 35.0, "r²SCAN": 25.0}}, {"charge": 0, "net_spin_μB": 0, "structure_in_HSE06": "One Sc lies on a 4-fold site of Al, with 5 N at 2.03 to 2.81 Å. One B lies on a 4-fold site of Al, with 4 N at 1.60 to 1.77 Å. Those two atoms are 2.95 Å apart.", "relaxation_energy_eV": {"HSE06": 1.07, "DD-r²SCAN": 1.03, "HISS": 1.06, "r²SCAN": 0.96}, "phonon_energy_meV": {"HSE06": 52, "DD-r²SCAN": 47, "HISS": 50, "r²SCAN": 46}, "Huang_Rhys_factor": {"HSE06": 18.0, "DD-r²SCAN": 20.0, "HISS": 19.0, "r²SCAN": 18.0}}], "electron_capture": {"reaction": "B_Al–Sc_Al(+1) + e⁻ → B_Al–Sc_Al(0)", "centre": "attractive", "energy_released_eV": {"HSE06": 4.75, "DD-r²SCAN": 5.14, "HISS": 5.16, "r²SCAN": 4.54}, "barrier_on_the_curves_eV": {"HSE06": "over 2.5", "DD-r²SCAN": "over 2.5", "HISS": "over 2.5", "r²SCAN": "over 2.5"}, "Marcus's_barrier_eV": {"HSE06": 1.95, "DD-r²SCAN": "over 2.5", "HISS": 2.31, "r²SCAN": "over 2.5"}, "emitted_light_eV": {"HSE06": 3.68, "DD-r²SCAN": 4.11, "HISS": 4.1, "r²SCAN": 3.58}, "its_width_at_0_K_eV": {"HSE06": 0.46, "DD-r²SCAN": 0.46, "HISS": 0.46, "r²SCAN": 0.45}, "doubts_on_the_cross_section": "In HSE06 the capture releases over three times its relaxation energy, where one vibration gives far too little, and other routes usually take over. An attractive centre often captures much faster through its hydrogen-like states.", "direct_multiphonon_cross_section_at_300_K_cm²": {"HSE06": "under 1e-24", "DD-r²SCAN": "under 1e-24", "HISS": "under 1e-24", "r²SCAN": "under 1e-24"}, "in_HSE06": {"coupling_eV_per_u½Å": 0.07, "coupling_taken_at": "B_Al–Sc_Al(+1)", "Sommerfeld_factor_at_300_K": 11.0}}, "hole_capture": {"reaction": "B_Al–Sc_Al(0) + h⁺ → B_Al–Sc_Al(+1)", "centre": "neutral", "energy_released_eV": {"HSE06": 0.84, "DD-r²SCAN": 1.5, "HISS": 1.46, "r²SCAN": 0.36}, "barrier_rests_on_an_extended_curve_in": "HSE06 and DD-r²SCAN", "barrier_on_the_curves_eV": {"DD-r²SCAN": 0.05, "HISS": 0.08}, "Marcus's_barrier_eV": {"HSE06": 0.06, "DD-r²SCAN": 0.0, "HISS": 0.0, "r²SCAN": 0.13}, "absorbed_light_that_frees_the_carrier_eV": {"HSE06": 1.91, "DD-r²SCAN": 2.53, "HISS": 2.52, "r²SCAN": 1.32}, "direct_multiphonon_cross_section_at_300_K_cm²": {"HSE06": 2.8e-17, "DD-r²SCAN": 1.5e-15, "HISS": 5.1e-16, "r²SCAN": 2e-18}, "its_range_among_the_hybrids_in_decades": 1.7, "in_HSE06": {"coupling_eV_per_u½Å": 0.02, "coupling_taken_at": "B_Al–Sc_Al(+1)", "Sommerfeld_factor_at_300_K": 1.0, "coefficient_at_300_K_cm³_per_s": 2.6e-10, "cross_section_cm²": {"150 K": 2.3e-18, "450 K": 9.1e-17}, "its_activation_energy_near_300_K_eV": 0.09}}, "agreement_between_methods": {"the_level_lies": {"in the gap's lower half": "HSE06, DD-r²SCAN, HISS and r²SCAN"}, "the_lower_barrier_on_the_curves_is": {"the hole's": "HSE06, DD-r²SCAN, HISS and r²SCAN"}, "the_electron's_capture_is": {"inverted": "HSE06, DD-r²SCAN, HISS and r²SCAN"}, "the_hole's_capture_is": {"not inverted": "HSE06, DD-r²SCAN, HISS and r²SCAN"}, "range_of_λ_among_the_hybrids_as_percent_of_its_mean": 8}, "atoms_in_HSE06": {"orbital_that_takes_the_carrier": "By Löwdin's projections at x = 0.4 and one k-point, which can make like atoms differ, it has 62% on N7 (mostly p) and 6% on N1 (mostly p), and 3% on the half of the atoms that is furthest from the defect.", "bonds_and_near_distances_that_change_most_Å_from_+1_to_0": ["N7–B1 2.770 → 1.765", "N7–Sc1 3.006 → 2.808", "N3–B1 1.527 → 1.654", "N2–B1 1.527 → 1.654", "N1–B1 1.481 → 1.596", "N1–Sc1 2.124 → 2.063"], "columns": "atom | place at x = 0, in Å from the defect's middle | move to x = 1, in Å | moments at x = 0 and 1, in μB | Bader charges likewise", "nearest_atoms": ["Sc1 | 0.00 1.15 1.10 | 0.00 0.03 0.00 | 0.01 0.00 | 1.96 1.94", "B1 | 0.00 -1.15 -1.10 | 0.00 0.48 -0.12 | 0.01 0.00 | 2.23 2.17", "N1 | 0.00 -0.84 0.35 | 0.00 0.08 0.03 | 0.02 0.00 | -2.31 -2.28", "N2 | -1.34 -1.45 -1.76 | -0.04 0.06 -0.02 | 0.01 0.00 | -2.41 -2.39", "N3 | 1.34 -1.45 -1.76 | 0.04 0.06 -0.02 | 0.01 0.00 | -2.41 -2.39", "N4 | -1.67 2.19 0.61 | -0.01 0.01 -0.01 | 0.00 0.00 | -2.33 -2.34", "N5 | 1.67 2.19 0.61 | 0.01 0.01 -0.01 | 0.00 0.00 | -2.33 -2.34", "N6 | 0.00 1.21 3.18 | 0.00 0.01 0.02 | 0.00 0.00 | -2.34 -2.35", "N7 | 0.00 1.51 -1.89 | 0.00 -0.48 0.18 | 0.70 0.00 | -1.76 -2.36", "Al1 | 0.00 1.26 -3.80 | 0.00 -0.08 0.12 | 0.03 0.00 | 2.48 2.47"]}, "curves_in_HSE06": {"columns": "x | Q in u½Å | the cell's energy in eV above its own minimum, of B_Al–Sc_Al(+1) | of B_Al–Sc_Al(0). Brackets mark a point that the curve leaves out, as one charge's electrons are changing their state there or before it, and a dash one that wasn't obtained.", "points": ["-0.97 | -2.99 | 2.597 | 4.591", "-0.71 | -2.20 | 1.400 | 3.183", "-0.47 | -1.45 | 0.604 | 2.142", "-0.24 | -0.74 | 0.154 | 1.403", "0.00 | 0.00 | 0.000 | 0.871", "0.20 | 0.62 | 0.101 | 0.570", "0.40 | 1.23 | 0.376 | 0.361", "0.60 | 1.85 | 0.745 | 0.202", "0.80 | 2.47 | (1.049) | 0.070", "1.00 | 3.09 | (1.114) | 0.000", "1.31 | 4.05 | (1.595) | 0.529", "1.46 | 4.51 | (2.703) | 1.691", "1.53 | 4.73 | – | 2.667"]}, "host_crystal": {"primitive_cell_Å": ["3.1071 0.0000 0.0000", "-1.5536 2.6908 0.0000", "0.0000 0.0000 4.9789"], "supercell_matrix": [[-4, 0, 0], [1, -2, 2], [2, 5, 0]], "nearest_image_Å": 12.4, "means_over_directions_in_r²SCAN": {"optical_permittivity": 4.24, "static_permittivity": 8.23, "mean_longitudinal_optical_phonon_meV": 113}, "masses_of_one_band_and_valley_in_HSE06": {"electron": {"density_of_states": 0.3, "harmonic_mean": 0.3}, "hole": {"density_of_states": 1.6, "harmonic_mean": 0.64}}}, "notes_on_the_results": {"notes_with_values_in_HSE06_unless_they_name_another_method": ["In HSE06, DD-r²SCAN and HISS the carrier changes its orbital on the defect between the minima. The curves keep to one orbital, so barriers beyond that change are less sure."]}, "run_times": ["HSE06 relaxation and search for lower electronic states in our DFT code, 3 runs (160 atoms): 19 to 31 s each on one H100.", "HSE06 in our DFT code: both charges' relaxations, the points of both curves, and the searches for lower electronic states (160 atoms): 141 s on one H100.", "HSE06 relaxation of the perfect supercell, and band edges in the primitive cell, in our DFT code (160 atoms): 16 s on one H200.", "HSE06 electron–phonon couplings with the band edges in our DFT code (160 atoms): 60 s on one H100.", "DD-r²SCAN in our DFT code: both charges' relaxations, the points of both curves, and the searches for lower electronic states (160 atoms): 144 s on one H100.", "DD-r²SCAN relaxation of the perfect supercell, and band edges in the primitive cell, in our DFT code (160 atoms): 17 s on one H200.", "HISS in our DFT code: both charges' relaxations, the points of both curves, and the searches for lower electronic states (160 atoms): 201 s on one H100.", "HISS relaxation of the perfect supercell, and band edges in the primitive cell, in our DFT code (160 atoms): 34 s on one H200.", "r²SCAN in our DFT code: both charges' relaxations, the points of both curves, and the searches for lower electronic states (160 atoms): 467 s on 32 vCPUs (Intel Xeon 6975P-C).", "r²SCAN relaxation of the perfect supercell, and band edges in the primitive cell, in our DFT code (160 atoms): 12 s on one H200."]}